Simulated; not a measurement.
{"formula": "C12H24Ca2CoN6O24", "space_group": "P-1", "property": "Bader charges", "method": {"name": "r²SCAN+U+rVV10 (U = 2.3 eV on Co), with Bader's analysis of the density", "program": "our DFT code", "known_error": "In our tests on over 100 crystals, our DFT code's and VASP's mean charges of an element differed by 0.01 e in the median, and by about 0.3 e at most, in perchlorates, where our DFT code's match a calculation with all the electrons."}, "notes": ["Sites are numbered by element in the order of the structure's list, and are given only where an element's atoms differ by 0.05 e or more.", "A Bader charge is not an oxidation state: in a salt it's usually smaller, and in an alloy it also counts how the atoms share the space.", "Our own script averages the atoms' charges, and gives any maximum of the density on a bond between two like atoms of a non-metal or metalloid to those atoms.", "The remaining notes are on the crystal's structure and ground state.", "In our tests on oxides, the gap in r²SCAN with a U missed measured ones by 0.5 eV on average, and was about as often too wide as too narrow.", "r²SCAN+U+rVV10 can choose the wrong magnetic order, or give one to a crystal that really has none."], "caution": "The crystal's structure or ground state is in some doubt; see the notes after the results.", "structure": {"cell": {"a": 6.494, "b": 7.736, "c": 13.514, "alpha": 79.8, "beta": 84.63, "gamma": 76.86}, "sites": [["Ca", "2i", 0.1427, 0.3394, 0.4061], ["Co", "1a", 0, 0, 0], ["C", "2i", 0.0298, 0.9412, 0.2139], ["C", "2i", 0.1574, 0.1329, 0.802], ["C", "2i", 0.2208, 0.2438, 0.6156], ["C", "2i", 0.2684, 0.2221, 0.7244], ["C", "2i", 0.364, 0.1908, 0.916], ["C", "2i", 0.47, 0.2847, 0.8378], ["O", "2i", -0.0023, 0.4723, 0.1108], ["O", "2i", 0.0581, 0.6633, 0.7365], ["O", "2i", 0.0862, 0.9196, 0.3025], ["O", "2i", 0.1048, 0.3902, 0.5788], ["O", "2i", 0.1172, 0.0167, 0.1365], ["O", "2i", 0.1501, 0.8069, 0.5153], ["O", "2i", 0.1743, 0.502, 0.2337], ["O", "2i", 0.2032, 0.7481, 1.0036], ["O", "2i", 0.3082, 0.1231, 0.5644], ["O", "2i", 0.3627, 0.1037, 0.3308], ["O", "2i", 0.3951, 0.7188, 0.8255], ["O", "2i", 0.4555, 0.4395, 0.4052], ["N", "2i", 0.0386, 0.438, 0.2004], ["N", "2i", 0.2077, 0.1185, 0.8974], ["N", "2i", 0.4211, 0.3009, 0.7427], ["H", "2i", 0.1416, 0.6441, 0.0293], ["H", "2i", 0.1408, 0.8361, 0.4425], ["H", "2i", 0.1892, 0.9087, 0.536], ["H", "2i", 0.2743, 0.0268, 0.3113], ["H", "2i", 0.2766, 0.7308, 0.9373], ["H", "2i", 0.2853, 0.7006, 0.7864], ["H", "2i", 0.4008, 0.1787, 0.9939], ["H", "2i", 0.4187, 0.6166, 0.5581], ["H", "2i", 0.408, 0.65, 0.1478], ["H", "2i", 0.4902, 0.7772, 0.778], ["H", "2i", 0.4757, 0.0246, 0.3712], ["H", "2i", 0.4958, 0.5328, 0.3515]], "relaxed_in": "r²SCAN+U+rVV10 (U = 2.3 eV on Co)", "starting_structure": "a measured one from the Crystallography Open Database"}, "values": {"mean_charges_e": {"Ca": 1.66, "Co": 1.44, "C": 0.98, "O": -1.1, "N": -0.57, "H": 0.55}, "charges_of_unlike_sites_e": {"C1": 1.79, "C2": 0.56, "C3": 1.78, "C4": 0.56, "C5": 0.58, "C6": 0.59, "O1": -0.53, "O2": -0.62, "O3": -1.27, "O4": -1.3, "O5": -1.24, "O6": -1.24, "O7": -0.58, "O8": -1.26, "O9": -1.28, "O10": -1.3, "O11": -1.25, "O12": -1.27, "N1": 0.88, "N2": -1.32, "N3": -1.28, "H1": 0.63, "H2": 0.63, "H3": 0.62, "H4": 0.64, "H5": 0.66, "H6": 0.63, "H7": 0.12, "H8": 0.62, "H9": 0.18, "H10": 0.62, "H11": 0.63, "H12": 0.63}, "mean_basin_volumes_Å3": {"Ca": 11.5, "Co": 9.3, "C": 7.1, "O": 16.5, "N": 10.8, "H": 2.5}}, "ground_state": {"method": "r²SCAN+U+rVV10", "program": "our DFT code", "energy_above_hull_meV_per_atom": 239, "magnetic_order": "ferromagnetic", "kind_of_order_is_decided_in_this_method": false}, "notes_on_the_results": {"notes": ["The remaining notes are on the crystal's structure and ground state.", "Its volume ends 7% smaller than in the measured structure from which it began. The calculation leaves out thermal and zero-point expansion.", "The magnetic order is undecided, since the lowest states are too close to rank with confidence."]}, "run_times": {"this_property": ["Our DFT code, r²SCAN+U+rVV10 single point with Bader charges (69 atoms, 80 k-points, spin-polarised): 4.0 min on 16 vCPUs (AMD EPYC)."]}}